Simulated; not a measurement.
{"formula": "V11Cr", "space_group": "Cmmm", "property": "Bader charges", "method": {"name": "r²SCAN, with Bader's analysis of the density", "program": "our DFT code", "known_error": "In our tests on over 100 crystals, our DFT code's and VASP's mean charges of an element differed by 0.01 e in the median, and by about 0.3 e at most, in perchlorates, where our DFT code's match a calculation with all the electrons."}, "notes": ["Sites are numbered by element in the order of the structure's list, and are given only where an element's atoms differ by 0.05 e or more.", "A Bader charge is not an oxidation state: in a salt it's usually smaller, and in an alloy it also counts how the atoms share the space.", "Our own script averages the atoms' charges, and gives any maximum of the density on a bond between two like atoms of a non-metal or metalloid to those atoms.", "Electrons between the atoms, as in an electride, count as an atom's unless the density has a maximum there.", "The remaining notes are on the crystal's structure and ground state.", "r²SCAN puts the magnetic metals Cr, Fe and Co too low in energy beside many of their compounds, so one that has been made can seem unstable, most of all where that element is among its competing phases.", "r²SCAN can give a metal moments that are too large, or that the real one lacks, and can choose the wrong order."], "caution": "The crystal's structure or ground state is in some doubt; see the notes after the results.", "values": {"mean_charges_e": {"V": 0.06, "Cr": -0.61}, "charges_of_unlike_sites_e": {"V1": 0.05, "V2": -0.01, "V3": 0.05, "V4": 0.13, "V5": 0.06}, "mean_basin_volumes_Å3": {"V": 13.1, "Cr": 15.0}}, "structure": {"cell": {"a": 4.219, "b": 12.65, "c": 5.959}, "sites": [["V", "2a", 0, 0, 0], ["V", "4i", 0, 0.3342, 0], ["V", "4j", 0, 0.3311, 0.5], ["V", "4l", 0, 0.5, 0.2505], ["V", "8n", 0, 0.1663, 0.2514], ["Cr", "2d", 0, 0, 0.5]], "relaxed_in": "r²SCAN", "starting_structure": "a guess, made by putting other elements into another crystal's structure, and relaxing or resizing it with learned potentials"}, "ground_state": {"method": "r²SCAN", "program": "our DFT code", "energy_above_hull_meV_per_atom": 5, "magnetic_order": "antiferromagnetic", "kind_of_order_is_decided_in_this_method": false}, "notes_on_the_results": {"notes": ["The remaining notes are on the crystal's structure and ground state.", "The magnetic order is undecided, since the lowest states are too close to rank with confidence."]}, "run_times": {"this_property": ["Our DFT code, r²SCAN single point with Bader charges (24 atoms, 288 k-points, spin-polarised): 1.9 min on 16 vCPUs (AMD EPYC)."]}}